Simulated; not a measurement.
{"formula": "KSmP4O12", "space_group": "C2/c", "property": "band gap under pressure", "method": {"name": "r²SCAN, from cells of slightly less and more volume with the shape and atoms relaxed, at 0 K", "program": "our DFT code", "known_error": "In our tests of r²SCAN on nine mostly stiff crystals without moments, the gap's dE/d ln V was on average 1.0 eV from the measured one and its dE/dP 7 meV per GPa, though a soft crystal's error per GPa can be many times that; none of those tests used our PAW files with 4f in the core."}, "notes": ["With 4f held in the core, the band edges are those of the other electrons, and the real crystal may have a 4f level between them.", "The remaining notes are on the crystal's structure and ground state.", "Sm is calculated as trivalent, with its 4f electrons held in the core, so their moment and levels are left out. Its PAW file is pslibrary's, regenerated with an added f projector that was set by agreement with VASP.", "Sm's empty 4f level may really lie below the conduction band, and narrow the gap.", "The gap in r²SCAN is usually too narrow, unless a real 4f level lies inside it."], "structure": {"cell": {"a": 7.866, "b": 12.402, "c": 10.566, "beta": 110.7}, "sites": [["K", "4e", 0, 0.1838, 0.25], ["Sm", "4e", 0, 0.8804, 0.25], ["P", "8f", 0.0422, 0.3287, 0.9996], ["P", "8f", 0.2172, 0.4772, 0.4402], ["O", "8f", 0.0595, 0.2437, 0.5974], ["O", "8f", 0.0691, 0.4278, 0.9132], ["O", "8f", 0.0932, 0.3728, 0.4281], ["O", "8f", 0.151, 0.0135, 0.4184], ["O", "8f", 0.2112, 0.2988, 0.1133], ["O", "8f", 0.2192, 0.0259, 0.6757]], "relaxed_in": "r²SCAN", "starting_structure": "a measured one from the Crystallography Open Database"}, "values": {"gap_slope_with_pressure_meV_per_GPa": 128, "gap_slope_with_log_volume_eV": -4.22, "least_direct_gap_slope_with_log_volume_eV": -4.22, "hydrostatic_bulk_modulus_GPa": 33.0}, "ground_state": {"method": "r²SCAN", "program": "our DFT code", "energy_above_hull_meV_per_atom": 0, "band_gap_eV": 6.28, "magnetic_order_without_4f_moments": "none"}, "notes_on_the_results": {"notes": ["With 2% less and more volume (steps of 0.02 in ln V), and the shape and atoms relaxed, the pressure changes by +0.71 and −0.61 GPa, which is a bulk modulus of 33.0 GPa. Each 1% of volume changes a by 0.34%, b by 0.48% and c by 0.21%, and the angles too.", "The r²SCAN gap changes by +84 meV when squeezed and by −84 meV when stretched, so dE/d ln V is −4.22 eV and dE/dP is 127.8 meV per GPa.", "The gap stays direct, so the least direct gap has nearly the same slope."]}, "run_times": {"this_property": ["Our DFT code, r²SCAN relaxation in a fixed cell, 7 runs (36 atoms, 100 k-points): from 39 s (4 steps) to 70 s (8 steps) on 16 vCPUs (AMD EPYC), summing to 6.0 min.", "Our DFT code, r²SCAN single point with band energies, 3 runs (36 atoms, bands at 50 k-points): from 15 s to 19 s (both of those: 3×3×3 k-mesh) on 16 vCPUs (AMD EPYC), summing to 50 s.", "Together these used 1.8 vCPU-hours."]}}